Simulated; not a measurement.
{"material": "amorphous Ti₀.₈B₀.₂O₁.₃₈N₀.₃₅ on GaN", "family": "amorphous insulators on GaN and silicon carbide", "design": {"channel": "GaN", "host": "Ti", "guest": "B", "share": 0.2, "nitrogen": 0.2}, "what": "one cell of amorphous Ti₀.₈B₀.₂O₁.₃₈N₀.₃₅", "formula": "Ti32B8N14O55", "method": "Quenched from the melt with the learned potential PET-MAD, which also gave the vibrations, and relaxed with its cell in r²SCAN (our DFT code). The gap with vibrations is from one snapshot, so its difference from the gap at rest is noisy. A gap is at Γ. It passes over one filled level for every 20 anions, and up to as many empty ones that are spread over fewer than ten atoms. The optical permittivity is from r²SCAN in VASP.", "check_against_measurements": {"summary": "Barriers for holes were compared with 18 photoemission values from three groups, mostly of simple oxides on GaN. A change of insulator within one group's values was 0.63 eV off, against 1.03 eV for predicting no change, but among the metal oxides alone it was hardly better than predicting no change. Barriers for electrons failed the same check (1.6 eV off, no better than no change), and oxynitrides, the interface's own dipole and the other properties are unchecked.", "properties": {"barrier for holes": {"bar": "missed, with an error in a change of 0.63 eV, where 0.5 was allowed and predicting no change gives 1.03", "least_change_taken_as_resolved": "0.65 eV"}}, "failed": {"barrier for electrons": "an error in a change of 1.63 eV, against a bar of 0.50 and 1.60 for predicting no change"}}, "known_limit": "Against 12 measured cases on GaN and SiC, ten of this method's conduction edges were within about 0.8 eV, as often high as low. MgO's was about 3 eV too low, and that of an oxide of Al and Ti 1.5 eV too high. So a change in the barrier for electrons between insulators was no better than predicting none.", "caveats": ["By our own rule, a cell is partly crystallised if its cations' strongest Bragg peak is over half a perfect crystal's. Glassy ones have 0.15 to 0.4 of it, and some lie between.", "The hybrid's gaps of these glasses can miss those of real films by about 2 eV either way. Silica's is 9.9 eV against a measured 8.9 (Afanas'ev and Stesmans, 2000), and MgO's barriers on GaN are 2.3 eV for holes and 0.1 for electrons, against a measured 1.2 and 2.8 (Supardan and colleagues, 2019)."], "quench_ps": 15.0, "partly_crystallised": false, "gap_ev": {"r2scan": 2.608, "hse06": 3.612, "dielectric_dependent_pbe0": 4.066, "dielectric_dependent_pbe0_with_vibrations": 3.969}, "cations": {"B": {"anions_around": 3.0, "median_bond_angstrom": 1.416}, "Ti": {"anions_around": 5.344, "median_bond_angstrom": 1.938}}, "largest_force_left_ev_angstrom": 0.053, "structure_from_learned_potential": {"lattice_angstrom": [[11.277, 0.0, 0.0], [0.0, 11.277, 0.0], [0.0, 0.0, 11.277]], "sites_fractional": [["B", 0.4116, 0.5876, 0.9573], ["N", 0.1112, 0.6339, 0.766], ["N", 0.5242, 0.8171, 0.0343], ["Ti", 0.2169, 0.061, 0.0439], ["O", 0.4971, 0.6666, 0.2953], ["N", 0.5725, 0.8788, 0.2565], ["O", 0.1643, 0.8753, 0.4625], ["O", 0.012, 0.7589, 0.1927], ["O", 0.2808, 0.0436, 0.8907], ["O", 0.6919, 0.0061, 0.0703], ["Ti", 0.4845, 0.0754, 0.5659], ["O", 0.4835, 0.4146, 0.2283], ["O", 0.9679, 0.5304, 0.2988], ["N", 0.6369, 0.8822, 0.8492], ["O", 0.4368, 0.9467, 0.4604], ["B", 0.7652, 0.0318, 0.5359], ["Ti", 0.4, 0.5713, 0.5337], ["O", 0.9596, 0.4821, 0.8213], ["B", 0.0764, 0.514, 0.7759], ["Ti", 0.6021, 0.4585, 0.1088], ["O", 0.5561, 0.5467, 0.5199], ["B", 0.9444, 0.3589, 0.8498], ["Ti", 0.8304, 0.2819, 0.5833], ["Ti", 0.6268, 0.0589, 0.8468], ["Ti", 0.9566, 0.3735, 0.369], ["O", 0.5446, 0.0927, 0.7201], ["O", 0.9358, 0.2739, 0.7605], ["O", 0.7008, 0.3074, 0.1466], ["Ti", 0.5064, 0.8057, 0.3988], ["Ti", 0.3238, 0.8003, 0.0499], ["O", 0.7124, 0.4608, 0.9643], ["O", 0.8304, 0.8301, 0.6936], ["O", 0.8936, 0.5971, 0.0705], ["Ti", 0.5957, 0.7163, 0.1643], ["Ti", 0.0354, 0.8853, 0.0949], ["O", 0.651, 0.796, 0.4562], ["Ti", 0.7607, 0.3003, 0.988], ["O", 0.4525, 0.215, 0.5007], ["N", 0.32, 0.0195, 0.6403], ["N", 0.8438, 0.1389, 0.073], ["Ti", 0.2074, 0.9912, 0.7546], ["B", 0.8124, 0.0185, 0.0465], ["O", 0.5064, 0.0679, 0.9604], ["O", 0.9879, 0.3118, 0.5392], ["B", 0.2211, 0.6835, 0.7205], ["Ti", 0.8428, 0.7688, 0.5385], ["Ti", 0.7076, 0.1406, 0.1882], ["Ti", 0.7374, 0.879, 0.3276], ["O", 0.1388, 0.6734, 0.4133], ["Ti", 0.4261, 0.2568, 0.1829], ["N", 0.4836, 0.5782, 0.0681], ["O", 0.8552, 0.749, 0.3691], ["Ti", 0.8871, 0.6675, 0.2281], ["Ti", 0.1459, 0.539, 0.3243], ["Ti", 0.802, 0.8572, 0.8499], ["O", 0.3113, 0.6085, 0.6839], ["Ti", 0.3853, 0.5582, 0.219], ["O", 0.6863, 0.5658, 0.1897], ["O", 0.3529, 0.9601, 0.1206], ["O", 0.3528, 0.2777, 0.8049], ["O", 0.496, 0.3099, 0.0268], ["O", 0.3881, 0.7366, 0.5072], ["N", 0.8428, 0.1078, 0.6088], ["O", 0.2198, 0.2465, 0.5457], ["O", 0.4059, 0.4966, 0.8795], ["N", 0.9276, 0.333, 0.9716], ["O", 0.7695, 0.0415, 0.2921], ["N", 0.7955, 0.3648, 0.4396], ["O", 0.7002, 0.7116, 0.9534], ["O", 0.3115, 0.719, 0.1769], ["O", 0.1235, 0.4055, 0.3992], ["Ti", 0.4083, 0.2047, 0.9385], ["N", 0.1511, 0.4147, 0.7449], ["O", 0.884, 0.9222, 0.02], ["Ti", 0.9887, 0.2219, 0.0836], ["Ti", 0.5139, 0.9697, 0.1178], ["O", 0.8182, 0.9359, 0.4804], ["O", 0.6487, 0.0562, 0.5186], ["O", 0.3791, 0.4162, 0.6012], ["O", 0.346, 0.6869, 0.9346], ["O", 0.2338, 0.5088, 0.1898], ["O", 0.7568, 0.7791, 0.1865], ["O", 0.0231, 0.9422, 0.7757], ["O", 0.1693, 0.8642, 0.0076], ["O", 0.0867, 0.1469, 0.9837], ["O", 0.9123, 0.7198, 0.8606], ["O", 0.3257, 0.2629, 0.3089], ["Ti", 0.3317, 0.3173, 0.4595], ["Ti", 0.2987, 0.88, 0.5516], ["O", 0.6871, 0.2145, 0.8817], ["N", 0.3103, 0.1938, 0.0752], ["O", 0.8085, 0.0286, 0.8373], ["N", 0.2131, 0.8129, 0.7013], ["Ti", 0.1073, 0.2802, 0.6506], ["O", 0.7982, 0.612, 0.5643], ["Ti", 0.7088, 0.4872, 0.5321], ["Ti", 0.934, 0.0879, 0.7437], ["Ti", 0.8284, 0.5955, 0.9361], ["B", 0.6118, 0.8012, 0.9414], ["N", 0.0059, 0.7624, 0.5605], ["O", 0.9747, 0.2789, 0.2433], ["O", 0.103, 0.1293, 0.7145], ["O", 0.3317, 0.5099, 0.3955], ["B", 0.1024, 0.7704, 0.475], ["O", 0.7331, 0.3887, 0.6581], ["O", 0.0879, 0.0144, 0.1628], ["Ti", 0.0237, 0.7795, 0.7265], ["Ti", 0.3231, 0.428, 0.7561], ["O", 0.5384, 0.1301, 0.2016]]}, "structure_after_r2scan": {"lattice_angstrom": [[11.116, 0.068, -0.144], [0.068, 11.251, -0.109], [-0.144, -0.109, 11.387]], "sites_fractional": [["B", 0.4193, 0.588, 0.9518], ["N", 0.1157, 0.6335, 0.77], ["N", 0.5286, 0.8178, 0.0351], ["Ti", 0.2158, 0.058, 0.045], ["O", 0.4957, 0.6709, 0.2928], ["N", 0.571, 0.8835, 0.2572], ["O", 0.1564, 0.8765, 0.4676], ["O", 0.0132, 0.754, 0.1923], ["O", 0.2798, 0.0436, 0.8933], ["O", 0.6941, 0.0091, 0.077], ["Ti", 0.4816, 0.0739, 0.565], ["O", 0.4839, 0.4215, 0.2255], ["O", 0.9671, 0.5261, 0.3022], ["N", 0.6365, 0.8824, 0.8526], ["O", 0.428, 0.948, 0.4586], ["B", 0.764, 0.0328, 0.5395], ["Ti", 0.3959, 0.5726, 0.53], ["O", 0.9623, 0.4836, 0.825], ["B", 0.0795, 0.5142, 0.7792], ["Ti", 0.6061, 0.464, 0.1127], ["O", 0.5513, 0.5402, 0.5147], ["B", 0.9474, 0.3604, 0.8512], ["Ti", 0.8339, 0.2836, 0.5837], ["Ti", 0.6263, 0.0596, 0.8458], ["Ti", 0.9594, 0.3727, 0.3713], ["O", 0.5423, 0.0922, 0.7202], ["O", 0.9386, 0.2751, 0.7623], ["O", 0.7012, 0.3106, 0.1465], ["Ti", 0.5051, 0.8099, 0.3958], ["Ti", 0.325, 0.8005, 0.0409], ["O", 0.7098, 0.4627, 0.9698], ["O", 0.8277, 0.8165, 0.6964], ["O", 0.8952, 0.5949, 0.0715], ["Ti", 0.5952, 0.7206, 0.1659], ["Ti", 0.039, 0.8762, 0.0934], ["O", 0.652, 0.7993, 0.4552], ["Ti", 0.7589, 0.3021, 0.9893], ["O", 0.4438, 0.2107, 0.501], ["N", 0.3206, 0.0147, 0.6452], ["N", 0.8454, 0.1417, 0.0756], ["Ti", 0.2087, 0.9871, 0.7559], ["B", 0.8146, 0.0205, 0.0504], ["O", 0.5068, 0.0696, 0.9601], ["O", 0.99, 0.3198, 0.5446], ["B", 0.2237, 0.6821, 0.7212], ["Ti", 0.8388, 0.7675, 0.5384], ["Ti", 0.7117, 0.1461, 0.1932], ["Ti", 0.7401, 0.8843, 0.3299], ["O", 0.1343, 0.6751, 0.4132], ["Ti", 0.4243, 0.2613, 0.1801], ["N", 0.4861, 0.5797, 0.0661], ["O", 0.8596, 0.7537, 0.3689], ["Ti", 0.8843, 0.6677, 0.2292], ["Ti", 0.1477, 0.5378, 0.3268], ["Ti", 0.8042, 0.8549, 0.8527], ["O", 0.3134, 0.6066, 0.6809], ["Ti", 0.3816, 0.5616, 0.2145], ["O", 0.6932, 0.5726, 0.1956], ["O", 0.3537, 0.959, 0.1157], ["O", 0.3523, 0.2756, 0.8005], ["O", 0.4887, 0.3094, 0.0269], ["O", 0.3921, 0.7382, 0.5075], ["N", 0.8408, 0.1101, 0.6137], ["O", 0.2108, 0.2309, 0.5432], ["O", 0.4167, 0.4957, 0.8735], ["N", 0.9281, 0.3365, 0.9713], ["O", 0.7722, 0.0447, 0.2978], ["N", 0.7947, 0.3577, 0.4374], ["O", 0.7017, 0.7083, 0.9472], ["O", 0.3102, 0.7204, 0.1651], ["O", 0.1319, 0.4019, 0.4027], ["Ti", 0.4016, 0.2029, 0.9375], ["N", 0.1541, 0.4131, 0.7483], ["O", 0.8854, 0.9232, 0.022], ["Ti", 0.9892, 0.2276, 0.0832], ["Ti", 0.5169, 0.9727, 0.1158], ["O", 0.8204, 0.9367, 0.4862], ["O", 0.6456, 0.0558, 0.5192], ["O", 0.3674, 0.4143, 0.5909], ["O", 0.3559, 0.689, 0.9247], ["O", 0.2272, 0.5117, 0.1882], ["O", 0.7581, 0.7845, 0.1863], ["O", 0.0201, 0.9401, 0.7792], ["O", 0.1669, 0.8599, 0.9968], ["O", 0.0786, 0.1393, 0.987], ["O", 0.9185, 0.7218, 0.8699], ["O", 0.3259, 0.2697, 0.3059], ["Ti", 0.3156, 0.311, 0.4594], ["Ti", 0.2965, 0.8771, 0.5521], ["O", 0.6851, 0.2162, 0.8816], ["N", 0.3041, 0.1955, 0.0752], ["O", 0.8075, 0.026, 0.8364], ["N", 0.2134, 0.8109, 0.7011], ["Ti", 0.1094, 0.2755, 0.6549], ["O", 0.7996, 0.6077, 0.5487], ["Ti", 0.7077, 0.4834, 0.5242], ["Ti", 0.9337, 0.0875, 0.7491], ["Ti", 0.8325, 0.5935, 0.9358], ["B", 0.6134, 0.8001, 0.9411], ["N", 0.0048, 0.7601, 0.5645], ["O", 0.9768, 0.2781, 0.2453], ["O", 0.103, 0.1261, 0.7207], ["O", 0.327, 0.5245, 0.3878], ["B", 0.0968, 0.7702, 0.4779], ["O", 0.736, 0.3939, 0.6533], ["O", 0.0988, 0.0019, 0.1635], ["Ti", 0.0231, 0.7767, 0.7301], ["Ti", 0.328, 0.4274, 0.7515], ["O", 0.5405, 0.1357, 0.2017]]}, "run_times": ["r²SCAN and HSE06 on the channel's crystal in our DFT code (4 atoms): 11 s on 16 vCPUs (Intel Xeon).", "melt, quench and vibrations of the glass with PET-MAD, 6 runs (109 atoms): 2,207 to 2,312 s each on 4 vCPUs (AMD EPYC).", "r²SCAN relaxation of the glass in our DFT code, 6 runs (109 atoms): 179 to 1,024 s each on 16 vCPUs (AMD EPYC, Intel Xeon).", "levels of the glass in our DFT code, once with HSE06 and twice with dielectric-dependent PBE0, 6 runs (109 atoms): 311 to 602 s each on 16 vCPUs (AMD EPYC, Intel Xeon).", "melt and quench of the insulator on the channel with PET-MAD, 10 runs (299 atoms): 1,542 to 3,973 s each on 16 vCPUs (AMD EPYC).", "r²SCAN relaxation of the stack in our DFT code, 10 runs (389 atoms): 421 to 903 s each on 16 vCPUs (AMD EPYC, Intel Xeon)."]}